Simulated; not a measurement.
{"material": "Cu(001) on SiC(110) (zinc blende structure)", "family": "metal films on covalent crystals", "design": {"metal": "Cu(001)", "substrate": "SiC(110)"}, "interface": "Cu(001) on SiC(110) (zinc blende structure)", "metal_structure": "fcc", "model": "A clean film on a clean face, at 0 K. It is strained to a common cell with at least six of its atoms to a layer, and never to a smaller one or a multiple of that, even where the two lattices match, so it usually meets the face at many different sites. The work of adhesion is the work to part them, or twice the metal's surface energy if that is less. The contact angle follows from it by the Young–Dupré equation.", "method": "r²SCAN+rVV10 with PAW at 450 eV, in the DFT code. The learned potential PET-MAD searched for the face's reconstruction and the film's placing, and DFT relaxed the lowest that it found, with the ceramic's lower half held and the film's outer layers rigid. There is no dipole correction. Each material's crystal and surface energy, and an insulator's band edges, were calculated once beforehand, and aren't among this design's timed runs.", "check_against_measurements": {"summary": "This method failed its check. The work of adhesion was compared with published wetting, mostly read at second hand. Nearly all is of liquid drops, whose works were divided by 0.78, the median ratio of the liquids' measured tensions to the calculated surface energies. On 27 pairs, changes were 0.65 J/m² off, where 0.45 was allowed and predicting none gives 0.61, and the values were 0.7 J/m² too high on average, perhaps because the measured faces were oxidised. Changes of metal on one crystal were 0.44 off, against 0.70, and changes of crystal 0.92, against 0.36. The angle was not scored, and the height and the barrier are unchecked. Only six of the listed crystals were compared, and no film of Sb, Bi or a compound.", "properties": {}}, "warnings": ["A barrier below about 1 eV may be no barrier at all, since r²SCAN's Fermi level stops near its own conduction edge, which lies up to 0.8 eV below HSE06's."], "work_of_adhesion_J_per_m2": 2.94, "work_to_part_J_per_m2": 2.94, "work_to_part_before_sides_relax_J_per_m2": 3.6, "work_to_part_by_PET_MAD_J_per_m2": 2.47, "given_back_as_sides_relax_J_per_m2": {"film": 0.13, "ceramic": 0.53}, "contact_angle_degrees": 63, "metal_surface_energy_J_per_m2": 2.02, "ceramic_surface_energy_mean_of_both_faces_J_per_m2": 3.4, "first_layer_above_highest_ceramic_atom_angstrom": 1.84, "first_layer_to_nearest_ceramic_atom": {"Cu–C": {"least_angstrom": 1.99, "mean_angstrom": 2.41, "film_atoms": 13, "film_atoms_near_the_least": 7, "near_means_within_angstrom": 0.35}, "Cu–Si": {"least_angstrom": 2.27, "mean_angstrom": 2.48, "film_atoms": 13, "film_atoms_near_the_least": 10, "near_means_within_angstrom": 0.35}}, "in_the_top_angstrom_of_a_cell_of_the_bare_face": "1 C and 1 Si", "area_angstrom2": 80.3, "film_principal_strains": [0.0168, -0.0413], "angle_as_laid_between_film_shortest_in_plane_bond_and_face_shortest_repeat_degrees": 32.2, "k_mesh": [3, 3, 1], "electron_barrier_with_HSE06_edges_eV": 0.7, "ceramic_HSE06_gap_on_its_mesh_eV": 2.22, "barrier_range_over_the_middle_atoms_eV": 0.2, "barrier_definition": "The bulk's HSE06 conduction edge, lined up on the electrostatic potential at the slab's middle atoms, less the slab's r²SCAN+rVV10 Fermi level. The range is the span of those atoms' line-ups. That span is between single sites of a thin, relaxed slab, and isn't the mean's error. In 173 test designs the innermost atoms alone moved the mean by at most about 0.25 eV.", "bulk_HSE06_and_r2SCAN_edges_seconds_on_16_CPUs": 9, "structure_relaxed_by_PET_MAD": {"cell_angstrom": [[0.0, 8.703, 0.0], [-9.231, 0.0, 0.0], [0.0, 0.0, 26.062]], "elements": ["C", "C", "C", "C", "C", "C", "Si", "Si", "Si", "Si", "Si", "Si", "C", "C", "C", "C", "C", "C", "Si", "Si", "Si", "Si", "Si", "Si", "C", "C", "C", "C", "C", "C", "Si", "Si", "Si", "Si", "Si", "Si", "C", "C", "C", "C", "C", "C", "Si", "Si", "Si", "Si", "Si", "Si", "C", "C", "C", "C", "C", "C", "Si", "Si", "Si", "Si", "Si", "Si", "C", "C", "C", "C", "C", "C", "Si", "Si", "Si", "Si", "Si", "Si", "Cu", "Cu", "Cu", "Cu", "Cu", "Cu", "Cu", "Cu", "Cu", "Cu", "Cu", "Cu", "Cu", "Cu", "Cu", "Cu", "Cu", "Cu", "Cu", "Cu", "Cu", "Cu", "Cu", "Cu", "Cu", "Cu", "Cu", "Cu", "Cu", "Cu", "Cu", "Cu", "Cu", "Cu", "Cu", "Cu", "Cu", "Cu", "Cu", "Cu", "Cu", "Cu", "Cu", "Cu", "Cu", "Cu", "Cu", "Cu", "Cu", "Cu", "Cu", "Cu"], "positions_angstrom": [[-4.609, 3.303, 5.5], [-4.609, 7.654, 5.5], [-1.532, 3.303, 5.5], [-1.532, 7.654, 5.5], [-7.686, 3.303, 5.5], [-7.686, 7.654, 5.5], [-6.147, 8.504, 5.724], [-6.147, 4.153, 5.724], [-3.07, 8.504, 5.724], [-3.07, 4.153, 5.724], [-9.224, 8.504, 5.724], [-9.224, 4.153, 5.724], [-6.15, 1.123, 7.006], [-6.15, 5.474, 7.006], [-3.073, 1.123, 7.006], [-3.073, 5.474, 7.006], [-9.228, 1.123, 7.006], [-9.228, 5.474, 7.006], [-4.612, 2.186, 6.974], [-4.612, 6.537, 6.974], [-1.535, 2.186, 6.974], [-1.535, 6.537, 6.974], [-7.689, 2.186, 6.974], [-7.689, 6.537, 6.974], [-4.616, 3.264, 8.569], [-4.616, 7.615, 8.569], [-1.539, 3.264, 8.569], [-1.539, 7.615, 8.569], [-7.693, 3.264, 8.569], [-7.693, 7.615, 8.569], [-6.154, 0.0, 8.569], [-6.154, 4.352, 8.569], [-3.077, 0.0, 8.569], [-3.077, 4.352, 8.569], [0.0, 0.0, 8.569], [0.0, 4.352, 8.569], [-6.153, 1.086, 10.098], [-6.154, 5.44, 10.112], [-3.08, 1.085, 10.112], [-3.073, 5.439, 10.1], [0.003, 1.088, 10.111], [-0.004, 5.436, 10.105], [-4.617, 2.174, 10.103], [-4.613, 6.52, 10.094], [-1.539, 2.168, 10.104], [-1.536, 6.529, 10.1], [-7.689, 2.173, 10.093], [-7.696, 6.524, 10.106], [-4.615, 3.283, 11.643], [-4.619, 7.621, 11.628], [-1.547, 3.262, 11.646], [-1.534, 7.642, 11.644], [-7.689, 3.285, 11.624], [-7.696, 7.63, 11.645], [-6.154, -0.016, 11.65], [-6.147, 4.357, 11.68], [-3.078, -0.008, 11.676], [-3.074, 4.34, 11.656], [-9.223, 0.008, 11.682], [-9.234, 4.334, 11.663], [-6.153, 1.098, 13.108], [-6.174, 5.439, 13.217], [-3.113, 1.062, 13.194], [-3.077, 5.445, 13.138], [-9.233, 1.117, 13.206], [-9.235, 5.452, 13.121], [-4.628, 2.11, 13.107], [-4.592, 6.468, 13.098], [-1.542, 2.123, 13.144], [-1.538, 6.449, 13.08], [-7.664, 2.116, 13.069], [-7.699, 6.48, 13.135], [-6.296, 9.735, 15.098], [-8.542, 11.061, 15.176], [-0.607, 8.948, 14.958], [-2.822, 10.463, 15.122], [-4.914, 11.801, 15.224], [-6.992, 12.962, 14.803], [-9.179, 14.461, 15.104], [-1.35, 12.437, 15.052], [-3.452, 13.716, 15.062], [-5.69, 15.106, 15.124], [-7.735, 7.772, 15.163], [-2.102, 15.785, 15.252], [-4.124, 8.384, 14.808], [-5.972, 8.08, 16.929], [-8.111, 9.421, 16.972], [-0.305, 7.427, 16.949], [-2.449, 8.769, 16.946], [-4.567, 10.066, 16.946], [-6.725, 11.453, 16.908], [-8.828, 12.768, 16.919], [-1.039, 10.745, 16.926], [-3.138, 12.108, 16.952], [-5.283, 13.455, 16.966], [-7.415, 14.751, 16.934], [-1.719, 14.091, 16.97], [-3.895, 15.462, 16.905], [-6.347, 9.759, 18.781], [-8.477, 11.098, 18.781], [-0.666, 9.089, 18.781], [-2.797, 10.428, 18.781], [-4.927, 11.767, 18.781], [-7.057, 13.106, 18.781], [-9.187, 14.445, 18.781], [-1.376, 12.437, 18.781], [-3.507, 13.776, 18.781], [-5.637, 15.114, 18.781], [-7.767, 7.75, 18.781], [-2.086, 15.784, 18.781], [-4.217, 8.42, 18.781], [-5.992, 8.085, 20.562], [-8.122, 9.424, 20.562], [-0.311, 7.415, 20.562], [-2.442, 8.754, 20.562], [-4.572, 10.093, 20.562], [-6.702, 11.432, 20.562], [-8.832, 12.771, 20.562], [-1.021, 10.763, 20.562], [-3.152, 12.102, 20.562], [-5.282, 13.441, 20.562], [-7.412, 14.78, 20.562], [-1.732, 14.11, 20.562], [-3.862, 15.449, 20.562]]}, "structure_relaxed_by_DFT": {"cell_angstrom": [[0.0, 8.703, 0.0], [-9.231, 0.0, 0.0], [0.0, 0.0, 26.062]], "elements": ["C", "C", "C", "C", "C", "C", "Si", "Si", "Si", "Si", "Si", "Si", "C", "C", "C", "C", "C", "C", "Si", "Si", "Si", "Si", "Si", "Si", "C", "C", "C", "C", "C", "C", "Si", "Si", "Si", "Si", "Si", "Si", "C", "C", "C", "C", "C", "C", "Si", "Si", "Si", "Si", "Si", "Si", "C", "C", "C", "C", "C", "C", "Si", "Si", "Si", "Si", "Si", "Si", "C", "C", "C", "C", "C", "C", "Si", "Si", "Si", "Si", "Si", "Si", "Cu", "Cu", "Cu", "Cu", "Cu", "Cu", "Cu", "Cu", "Cu", "Cu", "Cu", "Cu", "Cu", "Cu", "Cu", "Cu", "Cu", "Cu", "Cu", "Cu", "Cu", "Cu", "Cu", "Cu", "Cu", "Cu", "Cu", "Cu", "Cu", "Cu", "Cu", "Cu", "Cu", "Cu", "Cu", "Cu", "Cu", "Cu", "Cu", "Cu", "Cu", "Cu", "Cu", "Cu", "Cu", "Cu", "Cu", "Cu", "Cu", "Cu", "Cu", "Cu"], "positions_angstrom": [[-4.609, 3.303, 5.5], [-4.609, 7.654, 5.5], [-1.532, 3.303, 5.5], [-1.532, 7.654, 5.5], [-7.686, 3.303, 5.5], [-7.686, 7.654, 5.5], [-6.147, 8.504, 5.724], [-6.147, 4.153, 5.724], [-3.07, 8.504, 5.724], [-3.07, 4.153, 5.724], [-9.224, 8.504, 5.724], [-9.224, 4.153, 5.724], [-6.15, 1.123, 7.006], [-6.15, 5.474, 7.006], [-3.073, 1.123, 7.006], [-3.073, 5.474, 7.006], [-9.228, 1.123, 7.006], [-9.228, 5.474, 7.006], [-4.612, 2.186, 6.974], [-4.612, 6.537, 6.974], [-1.535, 2.186, 6.974], [-1.535, 6.537, 6.974], [-7.689, 2.186, 6.974], [-7.689, 6.537, 6.974], [-4.616, 3.264, 8.569], [-4.616, 7.615, 8.569], [-1.539, 3.264, 8.569], [-1.539, 7.615, 8.569], [-7.693, 3.264, 8.569], [-7.693, 7.615, 8.569], [-6.154, 0.0, 8.569], [-6.154, 4.352, 8.569], [-3.077, 0.0, 8.569], [-3.077, 4.352, 8.569], [0.0, 0.0, 8.569], [0.0, 4.352, 8.569], [-6.147, 1.092, 10.092], [-6.148, 5.447, 10.108], [-3.074, 1.092, 10.107], [-3.067, 5.446, 10.095], [0.009, 1.096, 10.104], [0.003, 5.442, 10.099], [-4.611, 2.179, 10.101], [-4.608, 6.525, 10.092], [-1.534, 2.173, 10.099], [-1.53, 6.534, 10.1], [-7.683, 2.178, 10.092], [-7.691, 6.529, 10.103], [-4.605, 3.29, 11.636], [-4.607, 7.624, 11.62], [-1.534, 3.269, 11.631], [-1.522, 7.646, 11.635], [-7.678, 3.287, 11.62], [-7.686, 7.635, 11.635], [-6.143, -0.016, 11.636], [-6.138, 4.362, 11.672], [-3.066, -0.004, 11.666], [-3.063, 4.343, 11.643], [-9.214, 0.011, 11.668], [-9.224, 4.336, 11.648], [-6.136, 1.105, 13.078], [-6.166, 5.454, 13.19], [-3.093, 1.088, 13.158], [-3.058, 5.458, 13.107], [-9.221, 1.124, 13.175], [-9.222, 5.458, 13.093], [-4.615, 2.123, 13.105], [-4.571, 6.487, 13.106], [-1.523, 2.143, 13.138], [-1.518, 6.47, 13.089], [-7.645, 2.133, 13.082], [-7.691, 6.491, 13.129], [-6.308, 9.764, 15.06], [-8.551, 11.07, 15.149], [-0.637, 8.967, 14.917], [-2.863, 10.474, 15.076], [-4.938, 11.832, 15.171], [-7.044, 12.974, 14.774], [-9.202, 14.494, 15.069], [-1.359, 12.458, 14.971], [-3.46, 13.722, 15.018], [-5.723, 15.104, 15.088], [-7.753, 7.808, 15.089], [-2.121, 15.804, 15.208], [-4.185, 8.379, 14.805], [-5.982, 8.095, 16.869], [-8.126, 9.424, 16.916], [-0.322, 7.434, 16.891], [-2.465, 8.776, 16.89], [-4.575, 10.086, 16.886], [-6.739, 11.454, 16.862], [-8.837, 12.784, 16.861], [-1.056, 10.758, 16.855], [-3.151, 12.119, 16.895], [-5.303, 13.458, 16.911], [-7.428, 14.774, 16.867], [-1.727, 14.098, 16.907], [-3.908, 15.46, 16.847], [-6.355, 9.765, 18.703], [-8.485, 11.104, 18.703], [-0.674, 9.096, 18.703], [-2.805, 10.434, 18.703], [-4.935, 11.774, 18.703], [-7.065, 13.112, 18.703], [-9.196, 14.451, 18.703], [-1.384, 12.443, 18.703], [-3.515, 13.782, 18.703], [-5.645, 15.121, 18.703], [-7.775, 7.757, 18.703], [-2.095, 15.79, 18.703], [-4.225, 8.426, 18.703], [-6.0, 8.091, 20.484], [-8.13, 9.43, 20.484], [-0.319, 7.422, 20.484], [-2.45, 8.761, 20.484], [-4.58, 10.1, 20.484], [-6.71, 11.439, 20.484], [-8.84, 12.778, 20.484], [-1.03, 10.769, 20.484], [-3.16, 12.108, 20.484], [-5.29, 13.447, 20.484], [-7.42, 14.786, 20.484], [-1.74, 14.117, 20.484], [-3.87, 15.456, 20.484]]}, "run_times": ["search of a film's placings with PET-MAD (124 atoms): 90 s on 16 vCPUs (AMD EPYC).", "r²SCAN+rVV10 relaxation of a slab, 5 runs (52 to 124 atoms): 34 to 194 s each on 16 vCPUs (AMD EPYC, Intel Xeon).", "r²SCAN+rVV10 levels of a slab (124 atoms): 120 s on 16 vCPUs (Intel Xeon)."]}